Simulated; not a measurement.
{"formula": "C16H17IN2O3", "space_group": "P-1", "property": "band gap", "method": {"name": "HSE06, without phonons or spin–orbit coupling, but for the values that name the coupling", "program": "dft", "known_error": "In our tests on crystals of molecules or rare-gas atoms, HSE06's gap was 2 to 4.6 eV narrower than our G₀W₀'s and 3.8 narrower than one measured band gap, though 0.3 above one edge of absorption."}, "notes": ["The change that spin–orbit coupling makes to the gap is from HSE06 made self-consistent with it.", "Coordinates of k are in the reciprocal axes of the conventional cell."], "values": {"band_gap_eV": 4.19, "gap_type": "direct", "valence_top_at": "zone-boundary point k = (0.5, 0.5, 0.5)", "conduction_bottom_at": "zone-boundary point k = (0.5, 0.5, 0.5)", "least_direct_gap_eV": 4.19, "band_gap_with_spin_orbit_eV": 4.16, "least_direct_gap_with_spin_orbit_eV": 4.16}, "structure": {"cell": {"a": 7.116, "b": 10.351, "c": 11.621, "alpha": 69.75, "beta": 83.63, "gamma": 74.35}, "sites": [["C", "2i", 0.03, 0.0943, 0.1354], ["C", "2i", 0.096, 0.9361, 0.1647], ["C", "2i", 0.1348, 0.6038, 0.8637], ["C", "2i", 0.146, 0.7283, 0.7671], ["C", "2i", 0.1965, 0.4752, 0.8423], ["C", "2i", 0.2131, 0.5693, 0.2433], ["C", "2i", 0.2366, 0.3094, 0.3548], ["C", "2i", 0.2489, 0.056, 0.4706], ["C", "2i", 0.2688, 0.4736, 0.7264], ["C", "2i", 0.2773, 0.4162, 0.2511], ["C", "2i", 0.2838, 0.6006, 0.6373], ["C", "2i", 0.2973, 0.1676, 0.3602], ["C", "2i", 0.3782, 0.3778, 0.1528], ["C", "2i", 0.3997, 0.1319, 0.2617], ["C", "2i", 0.4406, 0.2367, 0.1563], ["C", "2i", 0.4534, 0.8035, 0.95], ["H", "2i", 0.0161, 0.9042, 0.1082], ["H", "2i", 0.0744, 0.8775, 0.2611], ["H", "2i", 0.0762, 0.6101, 0.9518], ["H", "2i", 0.1036, 0.9434, 0.6942], ["H", "2i", 0.1392, 0.5813, 0.3278], ["H", "2i", 0.1128, 0.6324, 0.1678], ["H", "2i", 0.1567, 0.3347, 0.4323], ["H", "2i", 0.1853, 0.3777, 0.9149], ["H", "2i", 0.2503, 0.9091, 0.1394], ["H", "2i", 0.2718, 0.8545, 0.5434], ["H", "2i", 0.3374, 0.6168, 0.2266], ["H", "2i", 0.3449, 0.6049, 0.5465], ["H", "2i", 0.3592, 0.9111, 0.9191], ["H", "2i", 0.4089, 0.461, 0.0713], ["H", "2i", 0.3633, 0.7309, 0.001], ["H", "2i", 0.4459, 0.0214, 0.267], ["H", "2i", 0.4433, 0.1976, -0.0137], ["O", "2i", 0.0697, 0.1779, 0.0373], ["O", "2i", 0.1554, 0.0825, 0.5588], ["O", "2i", 0.3139, 0.9261, 0.4654], ["N", "2i", 0.0792, 0.8642, 0.7729], ["N", "2i", 0.2238, 0.7243, 0.6576], ["I", "2i", 0.3493, 0.2867, 0.6817]], "relaxed_in": "r²SCAN+rVV10", "starting_structure": "a measured one from the Crystallography Open Database"}, "ground_state": {"method": "r²SCAN+rVV10", "program": "dft", "energy_above_hull_meV_per_atom": 180, "band_gap_eV": 3.41, "band_gap_with_spin_orbit_eV": 3.38, "magnetic_order": "none"}, "notes_on_the_results": {"notes": ["The remaining notes are on the crystal's structure and ground state.", "Its volume ends 6% smaller than in the measured structure from which it began. The calculation leaves out thermal and zero-point expansion."]}, "run_times": {"this_property": ["HSE06 single point with band energies, 2 runs (78 atoms): 27 s (8 k-points, bands at 2 k-points) and 52 s (12 k-points, bands at 7 k-points) on 32 vCPUs (Intel Xeon).", "HSE06+SOC single point with band energies (78 atoms, 8 k-points, bands at 2 k-points): 4.9 min on 32 vCPUs (Intel Xeon).", "Together these used 3.3 vCPU-hours."]}}